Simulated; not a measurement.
{"formula": "Ba3SrAg4", "space_group": "Pmm2", "property": "optical response and colour of a metal", "method": {"name": "r²SCAN", "program": "dft", "known_error": "In our tests on 21 metals, its reflectance near 633 nm missed the measured one by 4 percentage points in the median, but by 19 to 28 in copper, TiN and AuAl₂, and in an earlier test by 38 in VN."}, "notes": ["The spectrum is that of independent particles, without local fields or spin–orbit coupling. The free electrons' damping isn't calculated, but taken as 0.1 eV. The transitions between bands are smeared by 0.1 eV, and their lifetimes, which would smooth peaks and dips, are left out.", "A reflectance is a flat surface's at normal incidence, and the colour is that of its mirror reflection in daylight. They and ε are means over polarisations. The film is free-standing and has that mean ε, and the sunlight is AM1.5G. The sphere is far smaller than the wavelength, and a value for a range is a mean over photon energy.", "r²SCAN puts the filled d bands of Ag too high, so any transitions from them begin too low, in a true metal by some tenths of an eV.", "The lowest plasmon is taken as the first energy at which ε₁ rises through zero with an ε₂ under 2, or under 5 if that zero is sharp. The strongest peak of energy loss can lie far higher."], "structure": {"cell": {"a": 4.621, "b": 4.9, "c": 12.477}, "sites": [["Ba", "1a", 0, 0, 0], ["Ba", "1b", 0, 0.5, 0.2822], ["Ba", "1c", 0.5, 0, 0.5138], ["Sr", "1d", 0.5, 0.5, 0.7835], ["Ag", "1a", 0, 0, 0.7184], ["Ag", "1b", 0, 0.5, 0.59], ["Ag", "1c", 0.5, 0, 0.2085], ["Ag", "1d", 0.5, 0.5, 0.074]], "relaxed_in": "r²SCAN", "starting_structure": "a guess, made by putting other elements into another crystal's structure, and relaxing or resizing it with learned potentials"}, "values": {"unscreened_plasma_energy_of_free_electrons_eV": 3.32, "least_unscreened_plasma_energy_over_polarisations_eV": 2.5, "polarisation_of_plasmon_and_onset": "along b", "lowest_plasmon_eV": 7.54, "interband_onset_eV": null, "reflectance_percent": {"450 nm": 46, "550 nm": 51, "633 nm": 55, "650 nm": 56}, "permittivity_at_633_nm": {"ε1": -5.1, "ε2": 8.9}, "interband_ε2": {"0.5 eV": 34, "0.75 eV": 33, "1 eV": 26, "1.25 eV": 19, "1.5 eV": 13, "2 eV": 8.4, "3 eV": 4.7, "5 eV": 3.0}, "plasmonic_quality_−ε1/ε2_at_633_nm": 0.57, "colour_CIELAB": {"L*": 77, "a*": -1, "b*": 5, "C*": 5}, "sunlight_absorbed_by_an_opaque_piece_percent": 41, "daylight_through_a_10_nm_film_percent": 46, "width_of_hyperbolic_range_eV": 0.0, "absorption_of_a_small_sphere_in_water_um2_per_um3": {"400 to 700 nm": 40, "700 to 1350 nm": 8.3}, "mean_interband_ε2_from_800_to_2500_nm": 25}, "ground_state": {"method": "r²SCAN", "program": "dft", "energy_above_hull_meV_per_atom": 8, "magnetic_order": "none"}, "notes_on_the_results": {"notes": ["The free electrons' plasma energy is 3.32 eV (3.4 along a, 3.9 along b and 2.5 along c). The plasmon is given for light polarised along b, where the crystal conducts best. That polarisation's ε₁ first rises through zero at 4.19 eV, but with an ε₂ of 2.2 that is too damped to count as a plasmon. With such a loss a zero counts only if its width is under a fifth of its energy, and this one's width is 1.15 eV. The lowest zero that is sharp, or has little loss, is the plasmon at 7.54 eV. By axis, the lowest plasmons are: 7.47 eV (a zero at 4.12 eV is too damped) along a, 7.54 eV (a zero at 4.19 eV is too damped) along b and 4.48 eV along c.", "Up to 8 eV, the mean ε₂ of the transitions between bands has a local peak of 3.3 at 5.6 eV. For light polarised along b, the ε₂ of the transitions between bands is already over 1 at 0.3 eV, the lowest energy that is looked at, so no onset is given. A clear window, in which it stays under 1 just above the plasmon, is looked for only where the plasmon lies under 5 eV.", "At 633 nm, depending on the polarisation, it reflects 55% along a, 59% along b and 52% along c, a contrast of 7 points.", "Between 0.5 and 5 eV, a small sphere of it in water absorbs with its most prominent peak at 3.75 eV, where its cross-section for each volume is 94 μm² per μm³ and ε is −2.6 + 2.9i for the polarisation that absorbs most. The sphere's plasmon needs ε₁ near −3.5 and a small ε₂.", "From 4.12 eV to 4.47 eV, ε₁ is negative for one polarisation and positive for another, and that is the widest of several such stretches. But to count as hyperbolic it has to be larger in size than ε₂ in both, and no such range is 0.05 eV wide. Within that stretch it comes nearest at 4.37 eV, where ε is 0.50 + 2.5i along a, 0.58 + 2.5i along b and −0.37 + 1.6i along c."]}, "run_times": {"this_property": ["r²SCAN single point with independent-particle optics (8 atoms, 240 k-points, 120-point k-mesh for the optics, 155 bands, k·p interpolation between the k-points): 2.2 min on 4 vCPUs (AMD EPYC)."]}}